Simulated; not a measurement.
{"material": "amorphous SiO₂/largely crystalline HfO₂ with an oxide layer of 50% Po and 50% Ti", "family": "dipole layers between amorphous silica and largely crystalline hafnia", "design": {"dopant": "Po", "codopant": "Ti", "share": 50}, "added_cations_1e14_per_cm2": {"Po": 3.63, "Ti": 3.63}, "method": "Learned potentials made this structure. NEP89 quenched the two films, and PET-MAD relaxed them, and then, with every mass set to 25 u, melted the middle of the stack at 5000 K, held it at 3200 K for 4.5 ps, cooled it to 1400 K in 9 ps and then to 100 K, and relaxed it. r²SCAN at 500 eV (PAW, Γ point, dipole correction) then relaxed it for up to 12 steps, towards 0.12 eV/Å. Atoms tagged 0 stayed where the potentials put them, and those tagged 2 moved as one body. The undoped stacks' and crystalline oxides' values were calculated beforehand in the DFT code, with the same PAW files. A threshold shift is the vacuum step of a blank, which is the same stack with a layer of HfO₂, less this stack's.", "check_against_measurements": "This method missed its check: for six elements, differences between mean shifts were 0.32 V off, where 0.25 was allowed and predicting no change gives 0.44. That supports a large change's direction, and not its size. The other quantities are unchecked. No measured shift was compared for Po. Measured with Ti alone, in other stacks: about +0.25 V for 1 nm of its oxide (Maeng et al., Applied Physics Letters 96, 082905, 2010).", "limits": "There is no silicon channel, gate metal or fixed charge, and the layer was put at the interface by hand. The potentials have no explicit long-range electrostatics. PET-MAD's energies favour large dipoles more than r²SCAN's do, so it probably exaggerates differences between layers. The slab's free faces can set its gap. The melt's height is fixed by an assumed volume for each oxide, which the added thickness mostly repeats.", "note": "This is one small glass. Its step scatters from glass to glass by 0.6 to 1.2 V, depending on the layer, so only the mean of many is a prediction. A state's shares are as the DFT code divides it among the atoms, and another division would give other shares.", "zero_of_the_shifts": "The blank only adds HfO₂ to HfO₂, which should shift nothing, yet its vacuum step lies 0.26 ± 0.05 V from that of the stack with no layer, for an unknown cause. So the zero of these shifts is unsure by about that much, and those from the blank were mostly more negative than the measured ones.", "threshold_shift_of_all_cells_V": {"mean": -0.823, "standard_error": 0.069, "cells": 125, "mean_from_the_stack_with_no_layer": -0.55}, "r2SCAN": {"vacuum_step_hafnia_less_silica_eV": 0.597, "slab_gap_eV": 2.218, "highest_filled_state_shares": {"O": 0.96, "Si": 0.0, "Hf": 0.04, "Po": 0.0, "Ti": 0.0}, "lowest_empty_state_shares": {"O": 0.4, "Si": 0.01, "Hf": 0.02, "Po": 0.4, "Ti": 0.18}, "threshold_shift_V": -1.481, "largest_force_left_eV_per_angstrom": 0.095, "dopants": {"Po": {"effective_coordination_number": 3.56, "oxygen_bond_angstrom": 2.045, "share_of_its_oxygens_on_Si": 0.17, "share_of_its_oxygens_on_Hf": 0.42}, "Ti": {"effective_coordination_number": 4.16, "oxygen_bond_angstrom": 1.864, "share_of_its_oxygens_on_Si": 0.17, "share_of_its_oxygens_on_Hf": 0.78}}, "Si_O_Si_bridges": 44, "oxygens_on_one_Si": 8, "O_O_bonds": 0}, "structure_from_the_learned_potentials": {"cell_angstrom": [10.5, 10.5, 29.0], "elements": "O Si O O O O Si O O O Si O O Si O O Si Si Si O O Si O O O Si Si O Si O O O Si O O Si Si O O Si O Si O Si O O O O Si Si O O Si O O Si O O Si O O O O O O O Si O O O Si O O O Hf O O O O O Hf O O Hf O O Hf O O O Hf O O O Hf O O O Hf O Hf O O O O O O O O O O O Hf O O Hf Hf Hf O O Hf O O Hf Hf Hf Hf Hf Hf Hf O O O Hf Hf Hf O O O O O O Hf O O Po O O O Po O Ti O Ti O O O Po O O O Ti O Po Ti O O O", "tags": "010010001011001101110100101100110100100110001000000100100001011101101111112212221112112212212112212111222112122222112122222121222111111121111212111111111111111111111111", "positions_angstrom": [[7.891, 5.193, 6.236], [6.667, 5.283, 12.064], [6.822, 0.282, 7.966], [1.609, 0.13, 7.916], [1.854, 1.639, 10.183], [0.536, 1.276, 5.795], [8.693, 3.921, 6.9], [8.406, 7.182, 7.937], [2.475, 1.702, 15.51], [0.491, 7.145, 7.829], [8.962, 4.663, 10.01], [7.879, 1.818, 9.774], [2.058, 3.404, 5.286], [9.74, 7.282, 8.876], [9.707, 6.093, 9.988], [6.784, 8.82, 10.014], [4.563, 2.6, 8.174], [5.762, 7.857, 10.871], [3.802, 9.932, 10.943], [9.791, 3.461, 10.715], [5.439, 8.671, 7.669], [9.386, 1.886, 10.414], [3.94, 5.146, 5.147], [1.858, 6.798, 5.556], [2.296, 7.454, 9.576], [4.308, 0.776, 5.846], [3.059, 4.551, 19.082], [3.823, 0.884, 11.736], [6.03, 9.64, 8.819], [7.02, 7.79, 5.763], [7.146, 4.868, 13.519], [4.147, 2.578, 9.708], [7.302, 1.797, 8.232], [10.343, 8.545, 9.758], [4.41, 7.724, 5.401], [0.564, 7.515, 6.233], [1.27, 8.232, 10.553], [9.622, 7.086, 5.605], [4.414, 2.258, 5.097], [3.655, 4.85, 11.508], [6.514, 6.922, 11.926], [1.221, 1.483, 8.718], [6.127, 2.892, 8.272], [3.434, 6.524, 5.883], [2.946, 3.391, 11.871], [3.928, 3.719, 7.22], [5.436, 10.142, 5.488], [4.317, 1.161, 7.437], [8.194, 6.815, 6.357], [3.628, 3.622, 5.631], [8.135, 2.38, 6.948], [9.659, 1.101, 11.782], [0.884, 2.815, 6.215], [3.536, 6.479, 7.493], [10.165, 1.363, 9.087], [1.424, 10.497, 6.294], [8.848, 4.271, 8.461], [2.868, 0.084, 5.558], [5.616, 8.594, 6.052], [7.827, 2.873, 15.623], [0.703, 9.109, 5.976], [7.589, 4.82, 10.821], [3.055, 9.356, 15.564], [4.658, 10.173, 9.587], [10.112, 3.799, 6.127], [3.294, 5.123, 9.939], [3.497, 6.521, 9.114], [1.507, 2.741, 7.731], [4.898, 7.052, 9.777], [0.87, 7.453, 11.88], [3.188, 2.134, 10.89], [9.052, 9.353, 13.515], [7.742, 9.679, 15.728], [1.863, 4.754, 14.963], [10.093, 0.647, 22.374], [8.345, 10.031, 22.087], [6.597, 0.97, 20.235], [6.593, 9.709, 23.898], [8.344, 7.308, 21.894], [8.341, 2.058, 21.887], [8.439, 7.25, 19.82], [0.446, 9.02, 19.621], [2.242, 9.527, 10.89], [4.842, 8.562, 23.476], [0.451, 1.127, 17.567], [2.678, 5.658, 20.183], [1.342, 8.563, 23.479], [1.341, 4.785, 22.089], [9.782, 4.383, 16.334], [4.842, 10.032, 22.084], [8.342, 3.309, 23.473], [7.962, 1.516, 17.748], [8.343, 4.783, 22.087], [7.985, 8.74, 18.625], [9.517, 2.337, 16.682], [3.094, 2.016, 23.843], [3.097, 7.268, 23.851], [6.701, 3.44, 18.978], [6.592, 5.896, 22.378], [4.292, 3.849, 15.694], [4.737, 1.669, 19.675], [1.208, 7.306, 14.432], [4.84, 4.784, 22.088], [6.589, 7.268, 23.846], [6.591, 2.017, 23.841], [3.094, 0.605, 20.166], [8.377, 5.916, 18.299], [4.838, 7.309, 21.891], [0.938, 6.694, 17.921], [4.84, 2.058, 21.887], [10.089, 2.015, 23.846], [1.342, 10.033, 22.086], [3.092, 0.647, 22.372], [1.339, 7.311, 21.897], [5.45, 8.533, 14.65], [6.192, 5.468, 18.456], [8.344, 8.561, 23.477], [9.485, 8.028, 14.981], [3.091, 9.709, 23.899], [1.339, 2.06, 21.889], [4.841, 3.309, 23.473], [10.094, 9.708, 23.902], [10.09, 7.266, 23.855], [1.229, 0.263, 19.29], [10.092, 5.899, 22.381], [10.254, 5.123, 18.196], [1.34, 3.311, 23.475], [6.594, 0.646, 22.371], [3.091, 5.899, 22.38], [1.545, 7.384, 19.673], [9.956, 0.924, 20.207], [3.08, 5.912, 12.562], [1.265, 10.21, 13.737], [8.338, 2.017, 19.741], [3.918, 8.585, 17.402], [1.342, 0.029, 16.017], [6.591, 4.457, 23.901], [6.743, 6.243, 20.244], [3.538, 6.832, 15.926], [5.739, 7.247, 17.591], [9.516, 6.106, 14.112], [10.092, 4.456, 23.903], [8.043, 5.023, 15.312], [3.09, 4.457, 23.903], [1.91, 4.297, 17.9], [3.93, 2.345, 14.412], [10.133, 1.251, 15.028], [5.223, 4.611, 11.757], [2.411, 10.062, 17.732], [3.287, 7.952, 14.172], [10.16, 6.149, 20.179], [10.181, 0.318, 13.418], [4.207, 5.154, 18.086], [6.542, 2.704, 17.177], [7.965, 7.068, 15.891], [9.64, 3.263, 18.731], [5.539, 9.698, 17.462], [0.87, 5.738, 13.174], [5.508, 1.148, 15.043], [4.728, 8.833, 11.747], [6.58, 4.637, 16.677], [2.956, 5.008, 16.3], [3.304, 8.057, 19.144], [6.597, 10.079, 14.148], [6.949, 8.592, 17.177], [5.047, 1.882, 17.703], [3.606, 3.261, 19.801], [0.046, 9.043, 16.197]]}, "structure_after_r2SCAN": {"cell_angstrom": [10.5, 10.5, 29.0], "elements": "O Si O O O O Si O O O Si O O Si O O Si Si Si O O Si O O O Si Si O Si O O O Si O O Si Si O O Si O Si O Si O O O O Si Si O O Si O O Si O O Si O O O O O O O Si O O O Si O O O Hf O O O O O Hf O O Hf O O Hf O O O Hf O O O Hf O O O Hf O Hf O O O O O O O O O O O Hf O O Hf Hf Hf O O Hf O O Hf Hf Hf Hf Hf Hf Hf O O O Hf Hf Hf O O O O O O Hf O O Po O O O Po O Ti O Ti O O O Po O O O Ti O Po Ti O O O", "tags": "010010001011001101110100101100110100100110001000000100100001011101101111112212221112112212212112212111222112122222112122222121222111111121111212111111111111111111111111", "positions_angstrom": [[7.891, 5.193, 6.236], [6.643, 5.294, 12.046], [6.822, 0.282, 7.966], [1.609, 0.13, 7.916], [1.848, 1.66, 10.178], [0.536, 1.276, 5.795], [8.693, 3.921, 6.9], [8.406, 7.182, 7.937], [2.449, 1.822, 15.392], [0.491, 7.145, 7.829], [8.955, 4.674, 10.008], [7.875, 1.831, 9.768], [2.058, 3.404, 5.286], [9.74, 7.282, 8.876], [9.712, 6.097, 9.982], [6.778, 8.821, 10.008], [4.563, 2.6, 8.174], [5.739, 7.864, 10.859], [3.794, 9.964, 10.924], [9.795, 3.477, 10.7], [5.439, 8.671, 7.669], [9.384, 1.904, 10.4], [3.94, 5.146, 5.147], [1.858, 6.798, 5.556], [2.316, 7.533, 9.534], [4.308, 0.776, 5.846], [3.1, 4.693, 19.068], [3.824, 0.912, 11.721], [6.03, 9.64, 8.819], [7.02, 7.79, 5.763], [7.103, 4.897, 13.503], [4.132, 2.605, 9.7], [7.302, 1.797, 8.232], [10.337, 8.554, 9.744], [4.41, 7.724, 5.401], [0.564, 7.515, 6.233], [1.276, 8.266, 10.54], [9.622, 7.086, 5.605], [4.414, 2.258, 5.097], [3.632, 4.889, 11.508], [6.495, 6.93, 11.903], [1.221, 1.483, 8.718], [6.127, 2.892, 8.272], [3.434, 6.524, 5.883], [2.917, 3.422, 11.853], [3.928, 3.719, 7.22], [5.436, 10.142, 5.488], [4.317, 1.161, 7.437], [8.194, 6.815, 6.357], [3.628, 3.622, 5.631], [8.135, 2.38, 6.948], [9.642, 1.13, 11.76], [0.884, 2.815, 6.215], [3.536, 6.479, 7.493], [10.16, 1.375, 9.07], [1.424, 10.497, 6.294], [8.848, 4.271, 8.461], [2.868, 0.084, 5.558], [5.616, 8.594, 6.052], [7.858, 3.028, 15.602], [0.703, 9.109, 5.976], [7.58, 4.83, 10.807], [3.038, 9.469, 15.53], [4.663, 10.2, 9.572], [10.112, 3.799, 6.127], [3.233, 5.161, 9.941], [3.483, 6.542, 9.111], [1.507, 2.741, 7.731], [4.9, 7.044, 9.756], [0.915, 7.459, 11.854], [3.178, 2.16, 10.887], [8.987, 9.457, 13.518], [7.66, 9.87, 15.725], [1.862, 4.874, 14.953], [10.125, 0.802, 22.347], [8.377, 10.186, 22.06], [6.646, 1.143, 20.198], [6.625, 9.864, 23.872], [8.376, 7.462, 21.868], [8.372, 2.212, 21.86], [8.465, 7.457, 19.812], [0.446, 9.146, 19.576], [2.23, 9.578, 10.87], [4.874, 8.716, 23.449], [0.469, 1.276, 17.537], [2.693, 5.798, 20.153], [1.374, 8.718, 23.452], [1.373, 4.939, 22.062], [9.795, 4.565, 16.309], [4.874, 10.186, 22.057], [8.374, 3.463, 23.446], [8.01, 1.692, 17.743], [8.375, 4.937, 22.06], [7.955, 8.956, 18.648], [9.552, 2.504, 16.678], [3.125, 2.171, 23.816], [3.129, 7.422, 23.825], [6.773, 3.662, 18.955], [6.624, 6.051, 22.351], [4.265, 3.975, 15.753], [4.767, 1.793, 19.677], [1.175, 7.408, 14.421], [4.872, 4.938, 22.061], [6.621, 7.423, 23.82], [6.623, 2.171, 23.814], [3.111, 0.756, 20.121], [8.399, 6.148, 18.256], [4.87, 7.463, 21.865], [1.069, 6.773, 17.887], [4.872, 2.212, 21.86], [10.121, 2.17, 23.819], [1.374, 10.187, 22.059], [3.124, 0.802, 22.345], [1.371, 7.465, 21.87], [5.406, 8.668, 14.563], [6.22, 5.663, 18.432], [8.376, 8.715, 23.451], [9.515, 8.118, 14.925], [3.123, 9.864, 23.872], [1.371, 2.214, 21.862], [4.873, 3.463, 23.446], [10.126, 9.862, 23.876], [10.122, 7.42, 23.828], [1.229, 0.4, 19.282], [10.124, 6.053, 22.354], [10.243, 5.307, 18.188], [1.372, 3.465, 23.448], [6.626, 0.8, 22.344], [3.123, 6.053, 22.353], [1.566, 7.521, 19.673], [9.975, 1.078, 20.168], [3.103, 5.943, 12.579], [1.23, 10.269, 13.703], [8.374, 2.188, 19.747], [3.906, 8.734, 17.423], [1.34, 0.157, 15.999], [6.623, 4.611, 23.874], [6.78, 6.434, 20.202], [3.534, 6.945, 15.923], [5.744, 7.434, 17.525], [9.492, 6.18, 14.003], [10.123, 4.61, 23.876], [8.043, 5.143, 15.287], [3.122, 4.611, 23.876], [1.959, 4.372, 17.886], [3.94, 2.537, 14.423], [10.12, 1.386, 15.003], [5.206, 4.618, 11.703], [2.392, 10.193, 17.699], [3.267, 8.033, 14.211], [10.181, 6.316, 20.129], [10.152, 0.406, 13.432], [4.219, 5.35, 18.066], [6.592, 2.891, 17.195], [8.0, 7.211, 15.831], [9.682, 3.442, 18.704], [5.489, 9.896, 17.499], [0.874, 5.796, 13.221], [5.465, 1.274, 14.948], [4.699, 8.841, 11.71], [6.586, 4.819, 16.648], [2.927, 5.137, 16.349], [3.321, 8.236, 19.168], [6.567, 10.207, 14.135], [6.923, 8.82, 17.207], [5.107, 2.066, 17.689], [3.69, 3.417, 19.766], [0.015, 9.188, 16.146]]}, "run_times": ["melt and quench of 2 cells with the learned potential PET-MAD, 64 runs (168 atoms): 2,137 to 4,847 s each on 4 vCPUs (AMD EPYC, Intel Xeon).", "r²SCAN relaxation, 127 runs (168 atoms): 443 to 2,405 s each on 16 vCPUs (AMD EPYC, Intel Xeon).", "HSE06 single point, 4 runs (168 atoms): 873 to 1,854 s each on 16 vCPUs (AMD EPYC, Intel Xeon)."]}